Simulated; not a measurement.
{"series": "Knocking Al, kicked with any ligands of its own, off bare Al(100), along the normal, after a modification (4 in the cell, or 3.1 per nm²)", "what_changes": "the modifier, and with it the site", "about": "These values are gathered from the members' own records, and the series may have further members that aren't given here. A pair of members is compared in the methods that have both. The methods disagree on it if two put it in opposite orders, each by more than any stated margin, and it's otherwise too close to tell if one is within that margin. Signs are counted likewise. A percentage is null where the mean size is within the margin. Agreement between methods doesn't show that they're right.", "quantities": [{"quantity": "the least kick that takes it off, in eV", "methods_and_checks": ["Molecular dynamics in r²SCAN in VASP, on few k-points, with each threshold found to within 3%. Where surfaces are compared, each has one site, chosen for its few bonds to the host, and beside a foreign atom if any is. It needn't be the easiest site. A group's atoms all get the same velocity, and the threshold for a recoil of just one of them could be quite different. A sample was searched again in other functionals. Three thresholds in r²SCAN were checked against electron-beam damage. A threshold's largest part is the energy to free an atom, which was checked by 24 elements' cohesive energies, without zero-point or spin–orbit terms. In r²SCAN those are a mean of 0.36 eV (6%) off, and the differences between elements 0.51 eV (25%), of which 94% have the right sign. The three thresholds meet the marks that were set beforehand, but those differences miss theirs, of 20%, so a comparison between elemental solids is rough."], "members": [{"member": "added Cl: AlCl from atom 69, with 3 bonds to Al and Cl", "r²SCAN": 4.88}, {"member": "added F: AlF from atom 64, with 3 bonds to F", "note": "AlF₃ leaves.", "r²SCAN": 8.44}]}, {"quantity": "the frozen removal energy, in eV", "methods_and_checks": ["In VASP, on few k-points. The energy to take the kicked atoms far away with every atom frozen, theirs and the slab's, as single points on the r²SCAN structure. The slab and the free atoms are each neutral, and each the lowest that a few starting spins led to. The other methods start from r²SCAN's electronic states, and only rVV10 has long-range dispersion. Nothing relaxes, so it's more than a desorption energy. It can't be measured."], "members": [{"member": "added Cl: AlCl from atom 69, with 3 bonds to Al and Cl", "r²SCAN": 3.01, "r²SCAN+rVV10": 3.2, "PBEsol": 2.95, "RPBE": 2.21}, {"member": "added F: AlF from atom 64, with 3 bonds to F", "r²SCAN": 5.97, "r²SCAN+rVV10": 6.13, "PBEsol": 5.52, "RPBE": 4.58}], "agreement": {"margin": 0.1, "all methods": {"on_each_member's_sign": {"agree": 2, "disagree": 0}, "on_each_pair's_order": {"agree": 1, "disagree": 0}}, "r²SCAN+rVV10 against r²SCAN": {"on_each_member's_sign": {"agree": 2, "disagree": 0}, "on_each_pair's_order": {"agree": 1, "disagree": 0}, "mean_difference": 0.175, "mean_absolute_difference_as_percent_of_the_mean_size": 3.9, "mean_absolute_difference_in_changes_between_members_as_percent_of_their_mean_size": 1.0}, "PBEsol against r²SCAN": {"on_each_member's_sign": {"agree": 2, "disagree": 0}, "on_each_pair's_order": {"agree": 1, "disagree": 0}, "mean_difference": -0.255, "mean_absolute_difference_as_percent_of_the_mean_size": 5.7, "mean_absolute_difference_in_changes_between_members_as_percent_of_their_mean_size": 13.2}, "RPBE against r²SCAN": {"on_each_member's_sign": {"agree": 2, "disagree": 0}, "on_each_pair's_order": {"agree": 1, "disagree": 0}, "mean_difference": -1.09, "mean_absolute_difference_as_percent_of_the_mean_size": 24.4, "mean_absolute_difference_in_changes_between_members_as_percent_of_their_mean_size": 19.9}}}]}